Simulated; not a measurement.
{"formula": "Ca4Pd3Ag", "space_group": "P4/mmm", "property": "plasma frequency and Fermi velocity", "method": {"name": "r²SCAN", "program": "The DFT code and BoltzTraP2 26.3.1", "known_error": "In our tests on 28 metals, its plasma frequencies missed the measured ones by 13% in the median and were mostly too high, most of all in the magnets Fe and FeSn, at 1.7 and 2.6 times the measured."}, "notes": ["BoltzTraP2 interpolated the bands from 735 irreducible k-points. The sums over the Fermi surface are at 300 K, without spin–orbit coupling. The plasma frequency is Drude's, unscreened. All electrons are taken to have one mean free path λ, which isn't calculated. Correlations that make electrons heavier are left out."], "values": {"plasma_frequency_eV": 4.76, "rms_fermi_velocity_1e5_m_per_s": 8.55, "resistivity_times_mean_free_path_1e-16_ohm_m2": 19.6, "lowest_plasma_frequency_eV": 4.64, "highest_plasma_frequency_eV": 4.81, "resistivity_times_mean_free_path_along_best_axis_1e-16_ohm_m2": 19.2, "resistivity_times_mean_free_path_along_worst_axis_1e-16_ohm_m2": 20.5}, "structure": {"cell": {"a": 5.017, "c": 7.104}, "sites": [["Ca", "4i", 0, 0.5, 0.2414], ["Pd", "1a", 0, 0, 0], ["Pd", "1b", 0, 0, 0.5], ["Pd", "1c", 0.5, 0.5, 0], ["Ag", "1d", 0.5, 0.5, 0.5]], "relaxed_in": "r²SCAN", "starting_structure": "a calculated one from the Alexandria database"}, "ground_state": {"method": "r²SCAN", "program": "dft", "energy_above_hull_meV_per_atom": 24, "magnetic_order": "none"}, "notes_on_the_results": {"notes": ["The plasma frequency is 4.81 eV in the ab plane and 4.64 along c, with a root mean square of 4.76. On their own k-mesh, these sums have 0.26 states per eV and atom at the Fermi level.", "The resistivity times λ is 19.2 × 10⁻¹⁶ Ω m² in the ab plane and 20.5 along c, with a harmonic mean of 19.6."]}, "run_times": {"this_property": ["r²SCAN single point with band energies, 2 runs (8 atoms, 256 k-points): 21 s (bands at 50 k-points) and 22 s (bands at 126 k-points) on 4 vCPUs (AMD EPYC).", "r²SCAN single point with band energies, 5 runs (8 atoms, 256 k-points): from 9 s (bands at 275 k-points) to 16 s (bands at 735 k-points) on 16 vCPUs (AMD EPYC), summing to 63 s.", "BoltzTraP2, band interpolation and Boltzmann transport, 4 runs (8 atoms, 6 bands): from 7 s (50 irreducible k-points) to 16 s (735 irreducible k-points) on 4 vCPUs (AMD EPYC), summing to 40 s.", "Together these used 22 vCPU-minutes."]}}